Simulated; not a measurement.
{"formula": "Ca3Pd3Zn2", "space_group": "Cmcm", "property": "orbital make-up of the electronic states", "method": {"name": "r²SCAN, with Löwdin's projections of the states", "program": "our DFT code", "known_error": "In our tests on 61 crystals, our DFT code and VASP agreed within 0.05 eV on a centre and 1 point on a share nine times in ten, but another choice of orbitals often changes a share by 10 to 60% of itself, and typically moves a centre by 0.1 eV, or by 0.3 for an early metal's d and 0.7 for a metal's p."}, "notes": ["Our DFT code projects the states on free atoms' orbitals, made orthogonal by Löwdin's method, and our own script averages over energy, so counts and shares are approximate.", "A shell's centre is the mean energy of the middle 80% of its filled states, over all its element's atoms, and its marks are the means around their 10% and 90% points. Its count includes its share of the bonds, so a formally empty shell has one too.", "In our tests against measurement (in arXiv:1505.05245 and arXiv:2007.11150), r²SCAN put the d states of Zn and Cd 1.6 to 3.2 eV too high.", "Energies are from the Fermi level, and states are counted down to −12 eV, or −17 for Zn 3d. A shell may have gaps between its marks, so its centre is a mean and needn't be a level. Weight in a distant band can pull a mark far out, and the centre too.", "Densities of states are of both spins, and are converged to about 5%, except beside narrow peaks and in dips. Those at the Fermi level are averaged over about 0.1 eV, so beside a steep edge they take in its tail.", "The empty d shell of Ca is projected on for the shares, and not for the counts.", "The d shell of Ca is wide enough to take in part of the neighbours' states, so its weight at the Fermi level can be too high."], "caution": "Some of these results are doubtful; see the notes after them.", "values": {"filled_shells": {"Pd 4d": {"electrons_per_atom": 9.7, "centre_eV": -2.96, "lower_mark_eV": -3.9, "upper_mark_eV": -2.1}, "Zn 3d": {"electrons_per_atom": 10.0, "centre_eV": -7.31, "lower_mark_eV": -7.4, "upper_mark_eV": -7.2}}, "states_at_the_fermi_level_per_eV_per_atom": 0.36, "mean_states_per_eV_per_atom_in_ranges_from_the_fermi_level": {"−1.5 to 0 eV": 0.36, "−0.3 to 0 eV": 0.34, "0 to 0.3 eV": 0.37, "0 to 1.5 eV": 0.54}, "shares_at_the_fermi_level_percent": {"Ca 3d": 33, "Pd 4d": 12, "the rest": 55}, "states_at_the_fermi_level_per_eV_per_atom_of_its_element": {"Ca 3d": 0.32, "Pd 4d": 0.11, "Zn 3d": 0.006}}, "structure": {"cell": {"a": 4.309, "b": 10.916, "c": 14.331}, "sites": [["Ca", "4c", 0, 0.138, 0.25], ["Ca", "8f", 0, 0.4203, 0.1086], ["Pd", "4c", 0, 0.8345, 0.25], ["Pd", "8f", 0, 0.1144, 0.04], ["Zn", "8f", 0, 0.2818, 0.5915]], "relaxed_in": "r²SCAN", "starting_structure": "a calculated one from the Alexandria database"}, "ground_state": {"method": "r²SCAN", "program": "our DFT code", "energy_above_hull_meV_per_atom": 36, "magnetic_order": "none"}, "notes_on_the_results": {"notes": ["Within 1.5 eV of the Fermi level the density of states, per eV and atom and averaged over about 0.1 eV, is highest (0.79) at +1.35 eV. Within 1.5 eV of the Fermi level it is lowest (0.31) at −0.85 eV.", "The rest of the states lies in shells that aren't named, such as most elements' outer s, or in no orbital, as between the atoms. At the Fermi level it is so large that the named shells are a poor description. Most metals' empty p shells aren't projected on, so their neighbours' counts and shares take in part of that weight."]}, "run_times": {"this_property": ["Our DFT code, r²SCAN single point with density of states, 2 runs (16 atoms, 243 k-points, 1,280-point k-mesh for the density of states): 85 s to 2.0 min each on 16 vCPUs (Intel Xeon).", "Of these, the runs added for the analysis of the shells (methods run: r²SCAN) used 23 vCPU-minutes.", "Of these, the runs added for the analysis of the Fermi level (methods run: r²SCAN) used 32 vCPU-minutes.", "A calculation may also rest on runs that weren't added for it."]}}